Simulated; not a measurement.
{"fragment": "RhCl", "formula": "RhCl", "covered_by": "CO*, 6 in the cell, or 6.0 a nm²", "face": "Rh(111)", "about": "Part of a network of reactions for the thermal atomic layer deposition of Rh on itself. The slab was cut from the crystal at rev-vdW-DF2's lattice (a = 3.811 Å), and is 6.6 Å thick, with its lowest 50% of atoms held. In rev-vdW-DF2's tests of this slab with Cl, CO and an adatom, a finer k-mesh than the energies' moved an energy of adsorption by up to 0.01 eV (0.6%), a wider cell (where the site was the same) by 0.04 eV (2.1%), and more held layers by 0.06 eV (3.0%), where the percentages are of those energies' mean size. The clean slab has no moment in rev-vdW-DF2, but r²SCAN+rVV10 has a magnetic state that is 3 meV an atom lower, which isn't used.", "method": "Plane-wave PAW DFT in our DFT code. rev-vdW-DF2 made the structures and vibrations, from starts that learned potentials proposed, and r²SCAN+rVV10, optB88-vdW and RPBE are single points on those structures. optB88-vdW is close kin to rev-vdW-DF2, so their agreement shows little. RPBE has no dispersion, so it binds large fragments too weakly, to the slab and to each other. A star marks what is adsorbed. Energies are electronic, with no zero-point energy unless they say so. PET-MAD ran with D3 dispersion. The slab is Rh64, with its lowest 32 atoms held, in a cell of 1.01 nm² by 22.5 Å, with a dipole correction. Its k-mesh is 2×2 shifted for structures and 3×3 shifted for energies, which are extrapolated from a Gaussian smearing of 0.2 eV. Each energy had a search for lower electronic states. rev-vdW-DF2's also tested for a magnet, and the other methods have spin only where it found one. In a bond or a structure the slab's atoms are marked (s) and the layer's (l), and z is from the slab's highest atom under the layer alone. Atoms count as bonded within 1.22 times the sum of their covalent radii plus 0.1 Å, and hollows of different stacking aren't told apart. Wavenumbers are with the slab held still, so by the reduced mass the stretch of a bond to one of its atoms is too low, by up to about half where that atom is much the lighter. The layer is held still too, so the stretch of a heavy atom's bond to one of its light atoms can be several times too low. The layer's copies are spectators, and whatever the equation names is added to them. Every structure has that same count, which stay whole on the slab but are arranged anew, and its energy is taken against the layer alone, as its own search arranged it, which needn't be the lowest way. What is added can squeeze the spectators into the rest of a small cell, which can cost more than on a wide face at this coverage. Only a metal atom that is added, bare or in a complex, may bond to spectators, and not if one of its ligands is their like. Any other bond to one counts as another species, and so as another step. Whether such a layer would form, or last at a process's temperature, isn't tested here.", "the_layer_alone_in_rev-vdW-DF2": {"copies_by_their_bonds": {"C to 3 Rh": 6}}, "known_errors": ["Against 9 binding energies of H, O and small molecules on Ru, Rh and Ir, derived from measurements, the mean absolute error was 0.33 eV (29% of the mean size) in rev-vdW-DF2, 0.49 (43%) in r²SCAN+rVV10, 0.33 (29%) in optB88-vdW and 0.29 (25%) in RPBE. In rev-vdW-DF2, all of them were too strong. RPBE's error is mostly that of NH₃ and two alkanes, which it binds too weakly or not at all. In rev-vdW-DF2, 7 differences between them of over 0.2 eV (0.61 on average) were 25% off, and 100% had the right sign. So rev-vdW-DF2 missed our pass mark (0.2 eV and 25%, with differences under 50% off and 85% right in sign). Trends between faces are barely tested. No measured case had a halogen, a precursor or a large ligand, or was on Mo or a compound.", "In all 26 whole reactions that were checked against tabulated enthalpies (of metal halides, carbonyls and RuO₄), all four methods put the way from the gaseous precursor to the film too far uphill, by a mean 1.6 to 1.9 eV a molecule (47% to 57% of the mean size). Their spread doesn't show this error, and how it's shared among the steps is unknown.", "That check is of clean faces. Among spectators only two values were checked, water's binding among O on Ru and CO's barrier to burning among O on Rh (with 0.44 of a layer, against the measured 0.5), and the mean absolute error was 0.18 eV (20% of the mean size) in rev-vdW-DF2, 0.33 (37%) in r²SCAN+rVV10, 0.18 (21%) in optB88-vdW and 0.27 (30%) in RPBE. These are too few for a pass.", "A lower arrangement may exist. A fragment that is no step's reactant has seldom had such a start.", "Of 161 random states and tops on covered faces, a search twice as long from another seed found one lower by over 0.1 eV for 29 (18%), by 1.12 eV at most, and only a higher one for 25. It found one for 1 of the 2 that had none.", "In 14 random cases with no spin in the narrower cells, VASP's r²SCAN+rVV10 gave the saddles' heights over their two ends within 0.008 eV of this program's on average (1.0% of their mean size), and 0.04 eV at worst."], "search": "The learned potential PET-MAD relaxed 56 starts, and then 48 changes to the lowest. Another learned potential relaxed the lowest again. DFT relaxed 5 of the proposed structures.", "reaction": "Rh(solid) + HCl(g) → RhCl* + 0.5 H2(g)", "its_energy_eV": {"covered": {"rev-vdW-DF2": 0.13, "r²SCAN+rVV10": -0.11, "optB88-vdW": -0.02, "RPBE": 0.67, "range": "0.78 eV, 335% of their mean size (0.24 eV without RPBE)", "signs": "differ"}, "clean": {"rev-vdW-DF2": 0.24, "r²SCAN+rVV10": 0.11, "optB88-vdW": 0.12, "RPBE": 0.54}}, "rise_from_the_clean_face_eV": {"rev-vdW-DF2": -0.1, "r²SCAN+rVV10": -0.21, "optB88-vdW": -0.14, "RPBE": 0.14, "range": "0.35 eV, 237% of their mean size (0.11 eV without RPBE)", "signs": "differ, but only by RPBE's"}, "in_rev-vdW-DF2": {"bonded": "Rh to 3 Rh; Cl to 1 Rh; Rh to a spectator's O", "bonded_on_the_clean_face": "Rh to 3 Rh; Cl to 1 Rh", "bonds_to_the_slab_Å": {"Rh1–Rh(s)": [2.53, 2.67, 2.7], "Cl2–Rh(s)": [2.4]}, "own_bonds_Å": {"Rh1–Cl2": 2.29}, "bader_charge_e": 0.07, "bader_charges_e": {"Rh1": 0.41, "Cl2": -0.34}, "work_function_eV": {"the_layer_alone": 6.9, "with_it": 6.33}, "wavenumbers_cm-1": "68 103 116 173 203 288", "to_the_nearest_spectators_Å": ["Rh1–O(l) 2.14", "Cl2–O(l) 3.96", "Rh1–C(l) 3.97"], "structure_Å": "Rh1 0.00 0.00 1.99; Cl2 1.72 -1.49 2.18; Rh(s) -0.19 -1.62 -0.16; Rh(s) -1.47 0.66 -0.13; Rh(s) 1.19 0.66 -0.14; Rh(s) 2.52 -1.66 -0.08; O(l) -1.23 1.69 2.45; O(l) 1.16 -5.39 2.58; C(l) -1.55 -3.66 1.84"}, "run_times": ["a search for a fragment's layers with the learned potential PET-MAD (104 atoms): 1,546 s on 16 vCPUs (AMD EPYC).", "anneals by molecular dynamics, and relaxations with a learned potential, and not DFT (76 atoms): 81 s on one shared H100.", "relaxations with a learned potential, and not DFT, 2 runs (76 to 78 atoms): 2 s each on one shared H100.", "rev-vdW-DF2 relaxation of a slab in our DFT code, 10 runs (76 to 78 atoms): 43 to 404 s each on 16 vCPUs (AMD EPYC, Intel Xeon).", "rev-vdW-DF2 single point on a slab in our DFT code, with a search for lower electronic states, 4 runs (76 to 78 atoms): 33 to 343 s each on 16 vCPUs (AMD EPYC).", "a search for a fragment's poses with the learned potential PET-MAD (66 atoms): 78 s on 16 vCPUs (AMD EPYC).", "a search for a fragment's poses among spectators with the learned potential PET-MAD (78 atoms): 279 s on 16 vCPUs (AMD EPYC).", "r²SCAN+rVV10 single point on a slab in our DFT code, with a search for lower electronic states, 2 runs (76 to 78 atoms): 191 to 203 s each on 16 vCPUs (AMD EPYC, Intel Xeon).", "optB88-vdW single point on a slab in our DFT code, with a search for lower electronic states, 2 runs (76 to 78 atoms): 41 to 56 s each on 16 vCPUs (AMD EPYC).", "RPBE single point on a slab in our DFT code, with a search for lower electronic states, 2 runs (76 to 78 atoms): 37 to 45 s each on 16 vCPUs (AMD EPYC).", "rev-vdW-DF2 force constants of an adsorbate by finite differences in our DFT code (78 atoms): 168 s on 16 vCPUs (AMD EPYC)."]}